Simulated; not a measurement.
{"formula": "La2Pt5Si", "space_group": "Imm2", "property": "orbital make-up of the electronic states", "method": {"name": "r²SCAN, with Löwdin's projections of the states", "program": "our DFT code", "known_error": "In our tests on 61 crystals, our DFT code and VASP agreed within 0.05 eV on a centre and 1 point on a share nine times in ten, but another choice of orbitals often changes a share by 10 to 60% of itself, and typically moves a centre by 0.1 eV, or by 0.3 for an early metal's d and 0.7 for a metal's p."}, "notes": ["Our DFT code projects the states on free atoms' orbitals, made orthogonal by Löwdin's method, and our own script averages over energy, so counts and shares are approximate.", "A shell's centre is the mean energy of the middle 80% of its filled states, over all its element's atoms, and its marks are the means around their 10% and 90% points. Its count includes its share of the bonds, so a formally empty shell has one too.", "Energies are from the Fermi level, and states are counted down to −12 eV, or −17 for La 5d and Si 3p. A shell may have gaps between its marks, so its centre is a mean and needn't be a level. Weight in a distant band can pull a mark far out, and the centre too.", "Densities of states are of both spins, and are converged to about 5%, except beside narrow peaks and in dips. Those at the Fermi level are averaged over about 0.1 eV, so beside a steep edge they take in its tail.", "The rest of the states lies in shells that aren't named, such as most elements' outer s, or in no orbital, as between the atoms. Most metals' empty p shells aren't projected on, so their neighbours' counts and shares take in part of that weight.", "The d shell of La is wide enough to take in part of the neighbours' states, so its weight in the filled states and at the Fermi level can be too high.", "The f shell of La is empty in the free atom, so its count is mixed in from other states, and its weight in the filled states and at the Fermi level depends much on the projection.", "These states are calculated without spin–orbit coupling, which would split Pt 5d."], "structure": {"cell": {"a": 5.674, "b": 6.476, "c": 9.298}, "sites": [["La", "2a", 0, 0, 0], ["La", "2a", 0, 0, 0.4654], ["Pt", "2b", 0, 0.5, 0.0368], ["Pt", "8e", 0.2453, 0.2808, 0.2382], ["Si", "2b", 0, 0.5, 0.785]], "relaxed_in": "r²SCAN", "starting_structure": "a calculated one from the Alexandria database"}, "values": {"filled_shells": {"La 5d": {"electrons_per_atom": 1.9, "centre_eV": -3.5, "lower_mark_eV": -6.0, "upper_mark_eV": -0.9}, "La 4f": {"electrons_per_atom": 0.2, "centre_eV": -2.67, "lower_mark_eV": -4.9, "upper_mark_eV": -0.6}, "Pt 5d": {"electrons_per_atom": 9.0, "centre_eV": -3.5, "lower_mark_eV": -5.4, "upper_mark_eV": -1.7}, "Si 3p": {"electrons_per_atom": 2.8, "centre_eV": -4.36, "lower_mark_eV": -6.7, "upper_mark_eV": -1.0}}, "states_at_the_fermi_level_per_eV_per_atom": 0.25, "mean_states_per_eV_per_atom_in_ranges_from_the_fermi_level": {"−1.5 to 0 eV": 0.42, "−0.3 to 0 eV": 0.21, "0 to 0.3 eV": 0.32, "0 to 1.5 eV": 0.6}, "shares_at_the_fermi_level_percent": {"Pt 5d": 29, "La 5d": 28, "Si 3p": 8, "La 4f": 4, "the rest": 31}, "states_at_the_fermi_level_per_eV_per_atom_of_its_element": {"La 5d": 0.27, "La 4f": 0.036, "Pt 5d": 0.12, "Si 3p": 0.17}}, "ground_state": {"method": "r²SCAN", "program": "our DFT code", "energy_above_hull_meV_per_atom": 68, "magnetic_order": "none"}, "notes_on_the_results": {"notes": ["Within 1.5 eV of the Fermi level the density of states, per eV and atom and averaged over about 0.1 eV, is highest (1.12) at +1.20 eV. Within 1.5 eV of the Fermi level it is lowest (0.20) at −0.30 eV."]}, "run_times": {"this_property": ["Our DFT code, r²SCAN single point with density of states (8 atoms, 8×8×8 k-mesh, 15×15×15 k-mesh for the density of states): 62 s on 16 vCPUs (AMD EPYC)."]}}